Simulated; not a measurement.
{"formula": "SnGe4Te4Se", "space_group": "R3m", "property": "relaxed structure and formation energy", "method": {"name": "r²SCAN+rVV10", "program": "dft", "known_error": "On compounds with a large volume per atom in our tests, it missed measured formation enthalpies by 0.06 eV per atom and volumes by 1.7% on average. Its competing phases and elements may have used any of our builds. Put on one zero, their energies agreed within 0.13 meV per atom in nine of ten, but about one magnetic run in fifty ended in another state."}, "notes": ["A learned potential took the relaxation's first steps, and DFT finished it. No distortion of lower symmetry was looked for, except any that an order of spins or orbitals brings, so the crystal may be unstable against one.", "The values with spin–orbit coupling rest on a further run, with no atom moved. All the others leave it out.", "The hull is built from a list of measured and predicted phases of these elements, in the same method. Most of those were relaxed by a learned potential and then loosely by DFT, which in a few left the potential's cell as it was.", "A label such as Ge1 counts that element's sites, in the structure's order.", "Our list of phases has no other structure of this formula, so none was compared.", "The relaxed crystal is itself among the listed phases, one from the Materials Project.", "Without spin–orbit coupling, a narrow gap in r²SCAN+rVV10 of a compound of Sb, Te, Hg or Tl can be too wide as well as too narrow.", "With spin–orbit coupling a gap in r²SCAN+rVV10 is usually too narrow, so it needn't be nearer the real one than the gap without."], "caution": "Some of these results are doubtful; see the notes after them.", "structure": {"cell": {"a": 4.179, "c": 54.037}, "sites": [["Sn", "3a", 0, 0, 0], ["Ge", "3a", 0, 0, 0.1965], ["Ge", "3a", 0, 0, 0.3971], ["Ge", "3a", 0, 0, 0.5959], ["Ge", "3a", 0, 0, 0.7969], ["Te", "3a", 0, 0, 0.0909], ["Te", "3a", 0, 0, 0.2897], ["Te", "3a", 0, 0, 0.4907], ["Te", "3a", 0, 0, 0.8902], ["Se", "3a", 0, 0, 0.6934]], "relaxed_in": "r²SCAN+rVV10", "before_relaxation": {"source": "a calculated one from the Materials Project", "space_group": "R3m", "cell": {"a": 4.194, "c": 55.201}, "sites": [["Sn", "3a", 0, 0, 0], ["Ge", "3a", 0, 0, 0.1962], ["Ge", "3a", 0, 0, 0.3971], ["Ge", "3a", 0, 0, 0.5959], ["Ge", "3a", 0, 0, 0.7967], ["Te", "3a", 0, 0, 0.09], ["Te", "3a", 0, 0, 0.2887], ["Te", "3a", 0, 0, 0.4896], ["Te", "3a", 0, 0, 0.8891], ["Se", "3a", 0, 0, 0.6925]]}}, "values": {"formation_energy_eV_per_atom": -0.118, "energy_above_hull_meV_per_atom": 33, "cohesive_energy_eV_per_atom": 3.36, "band_gap_eV": 0.58, "gap_is_direct": false, "least_direct_gap_eV": 0.68, "density_g_per_cm3": 6.09, "volume_Å3_per_atom": 27.25, "magnetic_order": "none", "formation_energy_with_spin_orbit_eV_per_atom": -0.111, "band_gap_with_spin_orbit_eV": 0.47, "least_direct_gap_with_spin_orbit_eV": 0.61, "dimensions_of_bonding": 3, "is_polar": true, "nearest_neighbours_Å": {"Sn–Se": 2.81, "Ge–Te": 2.82}, "neighbours": {"Sn": "3 Se at 2.81 Å and 3 Te at 3.37 Å", "Ge1, Ge3 and Ge4": "6 Te (3 at 2.82 and 3 at 3.20 to 3.22 Å)", "Ge2": "3 Te at 2.82 Å and 3 Se at 3.14 Å", "Te1, Te3 and Te4": "6 Ge (3 at 2.82 and 3 at 3.20 to 3.22 Å)", "Te2": "3 Ge at 2.82 Å and 3 Sn at 3.37 Å", "Se": "3 Sn at 2.81 Å and 3 Ge at 3.14 Å"}, "lowest_mixture_of_other_formulas": [{"formula": "GeTe", "space_group": "R-3m", "share_of_atoms": 0.8, "formation_energy_eV_per_atom": -0.069, "structure_is_from": "Alexandria"}, {"formula": "SnSe", "space_group": "Pnma", "share_of_atoms": 0.2, "formation_energy_eV_per_atom": -0.478, "structure_is_from": "the Materials Project"}], "energy_above_that_mixture_meV_per_atom": 33}, "notes_on_the_results": {"notes": ["With a gap as narrow as this crystal's, r²SCAN+rVV10 can put the wrong valley lowest, as it does in Ge.", "Through its 3 Te and 3 Se, Sn shares edges with 6 Sn and 6 Ge, and corners with 6 Ge. Through their 6 Te, Ge1 and Ge4 each share edges with 12 Ge, and corners with 6 Ge (Ge–Te–Ge 170°). Through its 3 Te and 3 Se, Ge2 shares edges with 3 Sn and 9 Ge, and corners with 3 Sn and 3 Ge (Ge–Te–Ge 170°). Through its 6 Te, Ge3 shares edges with 3 Sn and 9 Ge, and corners with 3 Sn and 3 Ge (Ge–Te–Ge 170°).", "The strongest bonds, judged by their lengths, form layers, but the longer bonds between those, of which the shortest is Sn–Te at 3.37 Å, add up to enough for the network to count as three-dimensional. They wouldn't if all were about 0.1 Å longer, so calling it three-dimensional says little about how firmly the layers hold.", "The formation energy is relative to grey Sn, diamond Ge, trigonal Te and trigonal Se.", "No moments survive from a start with parallel spins.", "The band gap is indirect, from a point near k = (0, 0.15, 1) to the zone-boundary point k = (0.5, 0, 0.5). The least direct gap lies at the zone-boundary point k = (0.5, 0, 0.5). Here k is in the reciprocal axes of the conventional cell."]}, "run_times": {"relaxation_and_ground_state": ["The learned potential PET-MAD, first guess at the structure, which DFT may not use (10 atoms): 13 s on 4 vCPUs (AMD EPYC).", "r²SCAN+rVV10 single point, 2 runs (10 atoms, 49 k-points): 10 s (spin-polarised) and 12 s on 4 vCPUs.", "r²SCAN+rVV10 relaxation (10 atoms, 100 k-points, 9 steps): 46 s on 4 vCPUs (Intel Xeon 6975P-C).", "r²SCAN+rVV10 relaxation (10 atoms, 169 k-points, 4 steps): 7 s on 16 vCPUs (AMD EPYC).", "r²SCAN+rVV10 single point with band energies, 3 runs (10 atoms, 100 k-points): from 21 s (bands at 36 k-points) to 52 s (bands at 56 k-points) on 4 vCPUs (Intel Xeon), summing to 1.8 min.", "r²SCAN+rVV10+SOC single point with band energies (10 atoms, 49 k-points, bands at 10 k-points): 43 s on 4 vCPUs (Intel Xeon 6975P-C).", "r²SCAN+rVV10+SOC single point with band energies (10 atoms, 49 k-points, with a search for the band edges over many further k-points): 16 s on 16 vCPUs (Intel Xeon).", "Together these used 22 vCPU-minutes."]}}